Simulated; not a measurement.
{"formula": "RbSb(AsO4)2", "space_group": "P-3", "property": "band gap", "method": {"name": "HSE06, without phonons or spin–orbit coupling, but for the values that name the coupling", "program": "dft", "known_error": "In our tests on crystals other than halides to which it gave 4 to 6 eV, HSE06 missed 14 measured band gaps by 0.4 eV on average, nearly always too narrow, and 28 edges of absorption by as much, either way."}, "notes": ["HSE06's band edges were sought on its k-mesh, at points where the ground state's bands lie at or near their edges, and where its own levels pointed to a narrower gap. So a place that symmetry doesn't fix is usually taken from those bands, and is only rough.", "The change that spin–orbit coupling makes to the gap is from HSE06 made self-consistent with it.", "Coordinates of k are in the reciprocal axes of the conventional cell."], "structure": {"cell": {"a": 4.961, "c": 9.05}, "sites": [["Rb", "1a", 0, 0, 0], ["Sb", "1b", 0, 0, 0.5], ["As", "2d", "1/3", "2/3", 0.3007], ["O", "2d", "1/3", "2/3", 0.121], ["O", "6g", 0.0274, 0.3317, 0.3702]], "relaxed_in": "r²SCAN", "starting_structure": "a calculated one, made by putting other elements into a structure from the Materials Project or the Crystallography Open Database and relaxing it with the learned potential PET-OMat"}, "values": {"band_gap_eV": 4.42, "gap_type": "indirect", "valence_top_at": "A", "conduction_bottom_at": "Γ", "least_direct_gap_eV": 4.6, "least_direct_gap_at": "near k = (0, 0, 0.17)", "band_gap_with_spin_orbit_eV": 4.41, "least_direct_gap_with_spin_orbit_eV": 4.59}, "ground_state": {"method": "r²SCAN", "program": "dft", "energy_above_hull_meV_per_atom": 0, "band_gap_eV": 3.29, "band_gap_with_spin_orbit_eV": 3.28, "magnetic_order": "none"}, "run_times": {"this_property": ["HSE06 single point with band energies, 2 runs (12 atoms, 32 k-points): 7 s (bands at 1 k-point) and 9 s (bands at 2 k-points) on 16 vCPUs (AMD EPYC).", "HSE06+SOC single point with band energies (12 atoms, 32 k-points, bands at 1 k-point): 2.2 min on 16 vCPUs (Intel Xeon).", "Together these used 40 vCPU-minutes."]}}